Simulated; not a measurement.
{"formula": "CsCdBr3", "space_group": "P6_3/mmc", "property": "point defect", "of": {"defect": "Li on Cd's site"}, "method": {"name": "r²SCAN+rVV10 supercell at one k-point, searched from several starting structures in PBEsol, corrected for its size, and set against HSE06's band edges", "program": "VASP 6.6.1, with our DFT code for the band edges and the permittivity, and pydefect 0.10.1 for the correction", "known_error": "Twenty-four acceptors' levels were 0.26 eV from measured ones on average, and mostly too deep, and localised holes were up to 0.8 eV too deep; formation energies were 0.5 eV off for Schottky and Frenkel pairs, nearly all in halides, and a like calculation of neutral oxygen vacancies was 0.8 eV off."}, "notes": ["Charges from +1 to −1 were calculated, in a supercell of 50 atoms whose images lie 10.1 Å apart. There, at one mean-value k-point, away from Γ, VASP relaxed nine defect structures with PBEsol, and then, with r²SCAN+rVV10, the best at each charge that the defect held. A relaxation stops, often at its first step in the second functional, once it is predicted to gain under 4 meV more in the first or 8 meV in the second, and that gain is counted. One that runs out of steps may have up to 50 meV left. The size correction (after Kumagai and Oba) uses a static permittivity of 6.8 to 10.9 by axis.", "The remaining notes are on the crystal's structure and ground state.", "The gap of a halide in r²SCAN+rVV10 is typically 25 to 35% too narrow, by our tests."], "caution": "Some of these results are doubtful; see the notes after them.", "values": {"host_band_gap_eV": 4.12, "stable_charges": [0, -1], "further_charges_may_be_stable": true, "transition_levels": [{"charges": "0/-1", "above_valence_band_eV": 1.21, "below_conduction_band_eV": 2.91, "kind": "hole localised at the defect"}], "formation_energy_with_fermi_level_at_valence_band_top_eV": {"0": 1.02, "-1": 2.23}, "formation_energy_with_fermi_level_in_mid_gap_eV": 0.17, "growth_for_these_energies": {"favours_the_defect": "most", "chemical_potentials_from_elements_at_0_K_eV": {"Li": -2.39, "Cd": -1.21}, "in_equilibrium_with": ["Br₂ gas at 1000 K and 1 bar", "solid LiBr from the Materials Project", "solid Cs₃Li₂Br₅ from the Materials Project"]}, "unpaired_electrons": {"0": 1, "-1": 0}, "capture_of_a_carrier": {"charge_before": 0, "captures": "electron", "zero_phonon_line_eV": 2.91, "relaxation_energy_eV": 1.43, "mean_phonon_energy_meV": 18, "huang_rhys_factor": 81.1, "classical_barrier_to_nonradiative_capture_eV": 0.38, "emission_peak_if_radiative_eV": 1.48, "emission_width_at_300_K_eV": 0.65}}, "structure": {"cell": {"a": 7.637, "c": 6.656}, "sites": [["Cs", "2c", "1/3", "2/3", 0.25], ["Cd", "2a", 0, 0, 0], ["Br", "6h", 0.8321, 0.6642, 0.25]], "relaxed_in": "r²SCAN+rVV10", "starting_structure": "a measured one from the Crystallography Open Database"}, "ground_state": {"method": "r²SCAN+rVV10", "program": "our DFT code", "energy_above_hull_meV_per_atom": 0, "magnetic_order": "none"}, "notes_on_the_results": {"notes": ["Aligned by the mean electrostatic potential, HSE06's valence-band top lies 0.41 eV below r²SCAN+rVV10's, and its conduction-band bottom 0.19 eV above r²SCAN+rVV10's, whose gap is 3.51 eV with the supercell's settings. Unless it is said below, a deep level stays put while those edges move, so its depth changes by that edge's shift.", "At the level (0/−1) the hole is localised on a pair of Br that were 3.88 Å apart. Its energy is taken from the orbital that it empties, in the distorted cell with that orbital filled, since r²SCAN would spread it out, and moves with the valence-band top from r²SCAN to HSE06. It isn't known whether the defect can turn positive, since no starting structure put a second hole into the first one's distortion.", "At a charge of −1, it has 6 Br at 2.74 to 2.81 Å and 2 Cd at 3.20 Å, where Cd had 6 Br at 2.78 Å and 2 Cd at 3.33 Å. At a charge of 0 the defect has the localised hole. It is shared by two Br, which close from 3.88 to 3.00 Å and hold 49% and 46% of its orbital.", "At a charge of 0 the defect can capture an electron from the conduction-band bottom, which frees 2.91 eV. The atoms then move, by 10.3 amu^½ Å in mass-weighted distance, and give 1.43 eV to phonons, so the emission peaks at 1.48 eV. Of that relaxation, 0.30 eV is the correction for the cell's size, mostly for the ions' polarisation beyond it. The motion and its forces are only those within the cell. By the forces that set off that motion, the phonons' mean energy is 18 meV, and so the Huang–Rhys factor is 81. That makes the band 0.37 eV wide at half its height in the cold, and 0.65 eV at 300 K. The two states' parabolas cross 0.38 eV up, which is the classical barrier to capture without light. Any error in HSE06's gap passes into these energies. Stiff modes rule the phonons' mean energy, so the Huang–Rhys factor is a lower bound. The electron is taken from its band's edge, though by this method it first traps itself in this crystal, by 0.41 eV, which would lower the zero-phonon line by as much. In our tests in GaN, this method's emission peaks were 0.15 to 0.9 eV too low.", "By this method a hole also traps itself in the perfect crystal, by 0.40 eV, so no more than the rest of its depth binds it to the defect.", "Br₂ is taken as no richer than at 1000 K and 1 bar, and all else is at 0 K. With the Fermi level less than 1.89 eV below the conduction-band bottom its energy is below zero, so it would form until it had pushed the Fermi level back.", "Only the nearest neighbours are listed, so longer bonds may be left out. HSE06 often makes so wide a gap too narrow, by a few tenths of an eV or, in the widest, by over 2 eV, so levels may lie further from one edge or both than is given, and one just inside the true gap may be missed. The edges' error also passes into the formation energies of charged states, and of those with a shallow or localised carrier.", "The remaining notes are on the crystal's structure and ground state.", "The crystal's relaxation began in space group P6_3mc with 10 atoms in the primitive cell, and ended within 0.03 Å of the higher symmetry of space group P6_3/mmc."]}, "run_times": {"this_property": ["Our DFT code, r²SCAN single point, 2 runs (10 atoms): 8 s (36 k-points) and 14 s (150 k-points) on 4 vCPUs (AMD EPYC).", "Our DFT code, r²SCAN single point with band energies, 2 runs (10 atoms, 36 k-points): 10 s (bands at 8 k-points) and 17 s (bands at 40 k-points) on 4 vCPUs (AMD EPYC).", "Our DFT code, HSE06 single point with band energies (10 atoms, 3×3×3 k-mesh, bands at 1 k-point): 64 s on 16 vCPUs (Intel Xeon).", "Our DFT code, r²SCAN single point with band energies (10 atoms, 80 k-points, bands at 4 k-points): 14 s on 4 vCPUs (Intel Xeon 6975P-C).", "Our DFT code, r²SCAN DFPT Γ-point phonons, permittivity and Born charges with their ground state (10 atoms, 36 k-points, further k-points of its own for the field's response): 2.8 min on 4 vCPUs (Intel Xeon Platinum 8175M).", "pydefect, finite-size charge corrections, 14 runs: 2 to 4 s each on 4 vCPUs (AMD EPYC), summing to 34 s.", "Its runs, timed or not, include those on the perfect crystal, and any on an element, but not those behind its hull of competing phases."]}}